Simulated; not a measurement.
{"formula": "SrCa2P2", "space_group": "P-3m1", "property": "point defect", "of": {"defect": "Sr on Ca's site"}, "method": {"name": "HSE06 supercell at one k-point, with the atoms held where r²SCAN+rVV10 left them after a search in PBEsol, and corrected for its size", "program": "VASP 6.6.1, with our DFT code for the band gap and the permittivities, and pydefect 0.10.1 for the correction"}, "notes": ["Charges from +2 to −2 were calculated, in a supercell of 50 atoms whose images lie 11.0 Å apart. There, at one mean-value k-point, away from Γ, VASP relaxed 15 defect structures with PBEsol, and then, with r²SCAN+rVV10, the best at each charge that the defect held. A relaxation stops, often at its first step in the second functional, once it is predicted to gain under 4 meV more in the first or 8 meV in the second, and that gain is counted. One that runs out of steps may have up to 50 meV left. The size correction (after Kumagai and Oba) uses a static permittivity of 12.0 to 14.9 by axis.", "VASP then ran HSE06 on one of the defect's structures and on the perfect cell, with the atoms held. Those are the states that were stable in r²SCAN or might become so, and the hybrid hasn't tested any other charge. The valence-band top is the perfect cell's highest level, moved by r²SCAN's step from its k-point to the true top, and the gap of 2.3 eV is HSE06's by our DFT code.", "An electron that might trap itself beside it wasn't sought. Only the nearest neighbours are listed, so longer bonds may be left out.", "The remaining notes are on the crystal's structure and ground state.", "The gap in r²SCAN+rVV10 is typically 20 to 30% too narrow, by our tests."], "structure": {"cell": {"a": 4.689, "c": 7.435}, "sites": [["Sr", "1a", 0, 0, 0], ["Ca", "2d", "1/3", "2/3", 0.3532], ["P", "2d", "1/3", "2/3", 0.7555]], "relaxed_in": "r²SCAN+rVV10", "starting_structure": "a calculated one from the Alexandria database"}, "values": {"host_band_gap_eV": 2.32, "stable_charges": [0], "transition_levels": []}, "ground_state": {"method": "r²SCAN+rVV10", "program": "our DFT code", "energy_above_hull_meV_per_atom": 0, "magnetic_order": "none"}, "notes_on_the_results": {"notes": ["The defect is neutral at every Fermi level, with no level found in the gap. No positive state was found to be stable in the gap. No negative state was found to be stable in the gap.", "Counting from the valence-band top, the study from r²SCAN+rVV10's energies, in the same gap, has no level in the gap.", "At a charge of 0, it has 4 P at 2.92 to 3.09 Å and 3 Ca at 3.52 Å, where Ca had 4 P at 2.83 to 2.99 Å and 3 Ca at 3.48 Å."], "on_the_method": {"known_error": "This sort of defect wasn't checked systematically, but donors' levels deeper than 0.1 eV were 0.3 eV from measured ones on average, and anion vacancies' 0.5 eV."}}, "run_times": {"this_property": ["Our DFT code, r²SCAN single point, 2 runs (5 atoms): 5 s (75 k-points) and 7 s (320 k-points) on 4 vCPUs (AMD EPYC).", "Our DFT code, r²SCAN single point with band energies, 2 runs (5 atoms, 75 k-points): 5 s (bands at 21 k-points) and 9 s (bands at 68 k-points) on 4 vCPUs (AMD EPYC).", "Our DFT code, HSE06 single point with band energies (5 atoms, 75 k-points, bands at 4 k-points): 29 s on 16 vCPUs (AMD EPYC).", "Our DFT code, r²SCAN single point with band energies (5 atoms, 144 k-points, bands at 4 k-points): 7 s on 4 vCPUs (AMD EPYC).", "Our DFT code, r²SCAN DFPT Γ-point phonons, permittivity and Born charges with their ground state (5 atoms, 144 k-points, further k-points of its own for the field's response): 12 s on 16 vCPUs (AMD EPYC).", "pydefect, finite-size charge corrections, 16 runs: 2 to 3 s each on 4 vCPUs (AMD EPYC), summing to 33 s.", "Its runs, timed or not, include those on the perfect crystal, and the semilocal search for the defect's structures."]}}